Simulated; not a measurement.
{"formula": "Ba4Hf3O10", "space_group": "I4/mmm", "property": "point defect", "of": {"defect": "Nb on Hf's site", "site": ["Hf", "2a", 0, 0, 0]}, "method": {"name": "DD-RSH-CAM supercell at one k-point, with the atoms held where r²SCAN left them after a search in PBEsol, and corrected for its size", "program": "VASP 6.6.1, with our DFT code for the band gap and the permittivities, and pydefect 0.10.1 for the correction", "known_error": "Seventeen donors' levels were 0.19 eV from measured ones on average, but the six deeper than 0.1 eV were 0.4 off and the worst 1.7."}, "notes": ["Where Nb has a partly filled d or f shell, its levels are less sure, since its structures and spins are r²SCAN's, and a hybrid too can misplace such a shell.", "Each charge's spin was chosen in PBEsol, at a k-point that splits degenerate levels, so a higher one may be the true one. Only the nearest neighbours are listed, so longer bonds may be left out.", "The remaining notes are on the crystal's structure and ground state.", "The gap in r²SCAN is typically 20 to 30% too narrow, by our tests."], "structure": {"cell": {"a": 4.175, "c": 30.163}, "sites": [["Ba", "4e", 0, 0, 0.2963], ["Ba", "4e", 0, 0, 0.4312], ["Hf", "2a", 0, 0, 0], ["Hf", "4e", 0, 0, 0.1394], ["O", "4c", 0, 0.5, 0], ["O", "4e", 0, 0, 0.0693], ["O", "4e", 0, 0, 0.2082], ["O", "8g", 0, 0.5, 0.1386]], "relaxed_in": "r²SCAN", "starting_structure": "a calculated one from the Alexandria database"}, "values": {"host_band_gap_eV": 6.43, "stable_charges": [1, 0, -1], "transition_levels": [{"charges": "+1/0", "above_valence_band_eV": 4.48, "below_conduction_band_eV": 1.96}, {"charges": "0/-1", "above_valence_band_eV": 5.12, "below_conduction_band_eV": 1.32}]}, "ground_state": {"method": "r²SCAN", "program": "our DFT code", "energy_above_hull_meV_per_atom": 0, "magnetic_order": "none"}, "notes_on_the_results": {"notes": ["Charges from +1 to −3 were calculated, in a supercell of 85 atoms whose images lie 9.3 Å apart. There, at one mean-value k-point, away from Γ, VASP relaxed 18 defect structures with PBEsol, and then, with r²SCAN, the best at each charge that the defect held. A relaxation stops, often at its first step in the second functional, once it is predicted to gain under 4 meV more in the first or 8 meV in the second, and that gain is counted. One that runs out of steps may have up to 50 meV left. The size correction (after Kumagai and Oba) uses a static permittivity of 24 to 35 by axis. Of two sites it is on the one that is lowest at a charge of +1, by 0.00 eV in PBEsol. Its other charges were started only there, and on another site its levels may differ.", "VASP then ran DD-RSH-CAM on three of the defect's structures and on the perfect cell, with the atoms held. Those are the states that were stable in r²SCAN or might become so, and the hybrid hasn't tested any other charge. The valence-band top is the perfect cell's highest level, moved by r²SCAN's step from its k-point to the true top, and the gap of 6.4 eV is DD-RSH-CAM's by our DFT code. These values leave out spin–orbit coupling, which narrows the ground state's gap by 0.04 eV. DD-RSH-CAM's share of exact exchange falls from 100% at short range to 24% at long range, which is the inverse of the crystal's electronic permittivity, and is half way between at 0.3 Å. Where a band edge is made of d levels whose shell isn't full, DD-RSH-CAM's gap can be far too wide: by 1 to 3 eV in the monoxides from MnO to NiO (Liu et al., 2020, J. Phys.: Condens. Matter 32, 015502). In our tests it is 0.7 eV too wide in TiO₂, whose shell is empty, and in LiCoO₂, whose cobalt has no moment, it is 6.5 eV where HSE06 gives 4.2.", "As the Fermi level rises through the gap, the defect's charge goes from +1 to 0, then −1. (+1/0) lies 4.48 eV above the valence-band top and 1.96 eV below the conduction-band bottom. (0/−1) lies 5.12 eV above the valence-band top and 1.32 eV below the conduction-band bottom.", "Counting from the valence-band top, the study from r²SCAN's energies, in HSE06's gap of 5.2 eV, has (+1/0) at 4.00 eV; (0/−1) at 4.43 eV. That puts (+1/0) 1.19 eV and (0/−1) 0.76 eV below HSE06's conduction-band bottom.", "At a charge of +1, it has 6 O at 2.03 Å, where Hf had 6 O at 2.09 Å. At a charge of 0, with one unpaired electron and 85% of the atoms' spin on one Nb, it has 6 O at 2.03 to 2.11 Å, where Hf had 6 O at 2.09 Å. At a charge of −1, with two unpaired electrons and 90% of the atoms' spin on one Nb, it has 6 O at 2.12 to 2.16 Å, where Hf had 6 O at 2.09 Å."]}, "run_times": {"this_property": ["Our DFT code, r²SCAN DFPT permittivity and Born charges with their ground state (17 atoms, 49 k-points, further k-points of its own for the field's response): 30 s on 16 vCPUs (Intel Xeon).", "Our DFT code, RPA@r²SCAN dielectric matrix at one q-point with its ground state (17 atoms, 9 k-points, 1,097 empty bands, 150 eV screening cutoff): 41 s on 16 vCPUs (AMD EPYC).", "Our DFT code, DD-RSH-CAM single point (17 atoms, 25 k-points): 45 s on 16 vCPUs (AMD EPYC).", "Our DFT code, DD-RSH-CAM's screened stand-in single point with band energies (17 atoms, 25 k-points, bands at 3 k-points): 94 s on 16 vCPUs (AMD EPYC).", "Our DFT code, r²SCAN single point (17 atoms, 49 k-points): 12 s on 4 vCPUs (AMD EPYC).", "Our DFT code, HSE06 single point with band energies (17 atoms, 25 k-points, bands at 3 k-points): 51 s on 16 vCPUs (AMD EPYC).", "Our DFT code, r²SCAN single point with band energies (17 atoms, 81 k-points, bands at 4 k-points): 15 s on 4 vCPUs (AMD EPYC).", "Our DFT code, r²SCAN DFPT Γ-point phonons, permittivity and Born charges with their ground state (17 atoms, 49 k-points, further k-points of its own for the field's response): 48 s on 16 vCPUs (AMD EPYC).", "pydefect, finite-size charge corrections, 21 runs: 2 to 3 s each on 4 vCPUs (AMD EPYC), summing to 52 s.", "Its runs, timed or not, include those on the perfect crystal, and the semilocal search for the defect's structures."]}}